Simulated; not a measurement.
{"formula": "MgMnO2", "space_group": "Fd-3m", "property": "magnetic ordering temperature, exchange couplings and magnons", "method": {"name": "r²SCAN linear response, with a classical Monte Carlo", "program": "The DFT code and UppASD 6.0.2"}, "notes": ["The spins are turned slightly, with all the electrons free to relax, and the energy is mapped on E = −Σ J e·e over pairs of unit vectors, so a positive J favours parallel spins.", "The magnons are from linear spin-wave theory without anisotropy.", "The response leaves out the U with which the crystal was relaxed.", "The Curie–Weiss temperature is much rougher than an ordering temperature, and can have the wrong sign where couplings compete.", "A coupling's neighbours are the number of such pairs that an atom of its first site has, on average.", "With the same couplings, quantum spins S would have mean-field and Curie–Weiss temperatures (S + 1)/S times as large as these classical ones.", "The remaining notes are on the crystal's structure and ground state.", "In our tests on oxides of divalent Mn or Ni, the gap in r²SCAN with a U was mostly too narrow, by up to 1.8 eV.", "r²SCAN+U can choose the wrong magnetic order, or give one to a crystal that really has none."], "caution": "Some of these results are doubtful; see the notes after them.", "values": {"neel_temperature_K": 12, "mean_field_temperature_K": 102, "curie_weiss_temperature_K": -300, "model_keeps_the_order": true, "magnon_bandwidth_meV": 22, "fastest_magnon_speed_km_per_s": 4.1, "slowest_magnon_speed_km_per_s": 2.9, "mean_spins_with_what_they_induce_μB": {"Mn": 4.97}, "chief_couplings": [{"pair": "Mn–Mn", "distance_Å": 3.06, "neighbours": 6, "spins": "67% opposed", "J_meV": {"from": -14.5, "to": -10.4}}, {"pair": "Mn–Mn", "distance_Å": 6.12, "neighbours": 6, "spins": "67% opposed", "J_meV": -0.5}, {"pair": "Mn–Mn", "distance_Å": 6.12, "neighbours": 6, "spins": "67% opposed", "J_meV": -0.1}, {"pair": "Mn–Mn", "distance_Å": 6.85, "neighbours": 12, "spins": "67% opposed", "J_meV": -0.17}]}, "structure": {"origin_choice": 2, "cell": {"a": 8.661}, "sites": [["Mg", "16c", 0, 0, 0], ["Mn", "16d", 0.5, 0.5, 0.5], ["O", "32e", 0.2448, 0.2448, 0.2448]], "relaxed_in": "r²SCAN+U (U = 1.7 eV on Mn)", "starting_structure": "a calculated one from the Materials Project"}, "ground_state": {"method": "r²SCAN+U", "program": "dft", "energy_above_hull_meV_per_atom": 19, "magnetic_order": "antiferromagnetic"}, "notes_on_the_results": {"notes": ["In this calculation it is an insulator.", "All of one atom's couplings add up to: Mn +33.0 meV. In such a sum each counts as positive where it favours this order. The model fades them out between 7 and 14 Å, and each sum is of the faded ones, though the chief couplings are given whole. Pairs that the crystal's symmetry relates have different couplings in this order, which no Heisenberg model on a rigid lattice would give. One cause may be that the order strains the cell, so that the pairs' lengths differ from those listed by up to 0.04 Å. The couplings are therefore averaged for all but the magnons, and then add up to: Mn +26.3 meV. In the model, parallel spins lie 52 meV per spin above this order, with the structure held.", "In the model this order is stable against every small turn, so no spiral, canting or other order lies lower.", "Couplings that oppose this order cancel 50% of those that favour it. The Monte Carlo's figure is sensitive to errors in that share.", "The response is on a k-mesh of 64 points, with a smearing of 0.05 eV.", "For Cr, Mn, Fe and Ni, r²SCAN's couplings are usually too strong (judging by Alaei et al., arXiv:2504.15764). Classical spins order too low, which partly hides that in the temperature.", "The remaining notes are on the crystal's structure and ground state.", "In its magnetic order, a distortion shifts atoms by up to 0.02 Å, which is averaged out in the structure that is given."]}, "run_times": {"this_property": ["r²SCAN single point (32 atoms, 64 k-points, spin-polarised, light settings): 10 s on 16 vCPUs (AMD EPYC).", "r²SCAN single point with exchange couplings (32 atoms, 64 k-points, spin-polarised): 11 min on 16 vCPUs (Intel Xeon).", "UppASD, classical Heisenberg Monte Carlo temperature scan with the model's ground state and spin waves (8 spins and 1,128 couplings per cell, supercells of some thousands of spins): 2.8 min on 2 vCPUs (AMD EPYC).", "Together these used 3.1 vCPU-hours."]}}